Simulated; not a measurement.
{"material": "amorphous Hf₇₆Al₂₄ oxide", "family": "amorphous high-κ oxides", "design": {"base": "Hf", "second": "Al", "second_percent": 24, "third": null, "third_percent": 0, "fourth": null, "fourth_percent": 0, "nitrogen": 0}, "nominal_atomic_percent": {"Al": 8.33, "Hf": 26.39, "O": 65.28}, "method": "The learned potential PET-MAD-S 1.6 cooled 6 melts of about 98 atoms (starting temperature 4100 to 4400 K) at 90 to 97 K/ps, with its pressure corrected to DFT's, to 45% of their starting temperature, and then to 300 K in a few ps. r²SCAN+rVV10 then relaxed each glass's atoms and volume at 0 K. Springs kept the hot anions from pairing. So fast a quench leaves more disorder than a real glass has, and the composition may really crystallise or unmix. VASP then calculated the cells in r²SCAN+rVV10 at one k-point, without spin. A cell counts as relaxed if no force is over 0.15 eV/Å. A learned potential proposes how the ions follow a strain or a field, and directions in which it slides are pinned. That can leave one cell's modulus a fifth too high. The moduli are Voigt's averages, an upper bound. Neighbours are counted within 1.32 times the cation's usual distance to its three nearest anions, and their means are over the cations. The mean bond length averages each kind of bond's median. The formation energy is from the elements' crystals and molecules, whose runs had their own cutoff and k-meshes, with no correction. The electrons' responses are plain r²SCAN's. The spectrum is of independent electrons on a finer mesh, with the empty bands raised by HSE06's shift. Tauc's line is fitted where α is 30,000 to 200,000 per cm, and no gap is given where it ends well below the cells' lowest transitions. The index is at 633 nm, from ε∞ in a finite field, with that spectrum's dispersion.", "check_against_measurements": {"summary": "Against measurements on dense films and bulk glasses of oxides and oxynitrides, this method's mean error, and its root-mean-square error in a change, were: density 1% low and 5% (45 cases); Young's modulus 18% low and 21% (29 cases); index 1% high and 3% (34 cases); dielectric constant κ 3% low and 37% (76 cases); Tauc gap 13% low and 23% (31 cases, and 1 with no value). Over amorphous materials of all sorts, they were 1% high and 2% for 50 bond lengths, and 1% high and 13% for 53 coordination numbers. No formation energy or thermal conductivity was compared.", "properties": {"density": {"bar": "met", "least_change_taken_as_resolved": "12%"}, "Young's modulus": {"bar": "missed, with an error in a change of 21% (23% among films), against a bar of 11% and 64% for predicting no change", "least_change_taken_as_resolved": "26%"}, "refractive index": {"bar": "missed, with an error in a change of 4.1% among films, against a bar of 3.5% and 19% for predicting no change", "least_change_taken_as_resolved": "7%"}, "dielectric constant κ": {"bar": "missed, with an error in a change of 37% (45% among films), against a bar of 15% and 90% for predicting no change", "least_change_taken_as_resolved": "57%"}, "Tauc gap": {"bar": "missed, with an error in a change of 23%, against a bar of 9% and 39% for predicting no change", "least_change_taken_as_resolved": "26%"}, "mean bond length": {"bar": "missed, with an error in a change of 2.7% among films, against a bar of 2% and 22% for predicting no change", "least_change_taken_as_resolved": "4%"}, "mean coordination number": {"bar": "missed, with an error in a change of 13% (15% among films), against a bar of 10% and 69% for predicting no change", "least_change_taken_as_resolved": "17%"}}}, "density_g_per_cm3": {"mean": 8.272, "standard_error": 0.087, "cells": 6}, "youngs_modulus_gpa": {"mean": 148.617, "standard_error": 7.592, "cells": 6}, "refractive_index": {"mean": 2.007, "standard_error": 0.014, "cells": 4}, "static_dielectric_constant": {"mean": 15.751, "standard_error": 0.968, "cells": 4}, "tauc_gap_ev": {"mean": 5.47, "standard_error": 0.065, "cells": 4}, "mean_coordination": {"mean": 6.01, "standard_error": 0.074, "cells": 6}, "mean_bond_length_angstrom": {"mean": 2.055, "standard_error": 0.006, "cells": 6}, "formation_energy_ev_per_atom": {"mean": -3.613, "standard_error": 0.005, "cells": 6}, "reuss_lower_bound_on_youngs_modulus_gpa": 130.818, "neighbours": {"Al": {"O": {"number": 4.688, "median_distance_angstrom": 1.814}}, "Hf": {"O": {"number": 6.417, "median_distance_angstrom": 2.109}}, "O": {"Al": {"number": 0.586, "median_distance_angstrom": 1.814}, "Hf": {"number": 2.607, "median_distance_angstrom": 2.109}}}, "spectrum": {"note": "Near and below the gap it includes the defect states that so fast a quench leaves.", "photon_energy_ev": [4.5, 5.0, 5.5, 6.0, 6.5, 7.0, 7.5, 8.0, 8.5], "epsilon_2": [0.0, 0.002, 0.041, 0.312, 0.956, 2.077, 3.372, 4.412, 4.772]}, "notes_on_the_results": {"remarks": ["HSE06's highest filled and lowest empty levels at Γ, which may be a defect's, lie 5.30, 5.39, 5.65, 4.72 eV apart in the cells. It puts the six levels on each side of the gap 1.12 eV further apart, on average, than r²SCAN does.", "Tauc's line is fitted to the cells' mean r²SCAN spectrum of independent electrons, raised by that much, where α is 30,000 to 200,000 cm⁻¹. α first reaches 10,000 cm⁻¹ at 5.70 eV and 100,000 cm⁻¹ at 6.45 eV.", "The cells' own indices are 2.033, 2.027, 1.972, 1.998, and those cells' mean density is 8.258 g/cm³."]}, "run_times": ["melt and quench on the learned potential PET-MAD-S 1.6 (with VASP's single points, to correct its pressure), 5 runs (98 atoms): 4,718 to 8,728 s each on 4 vCPUs (AMD EPYC, Intel Xeon).", "r²SCAN+rVV10 relaxation in VASP, 6 runs (98 atoms): 224 to 883 s each on 16 vCPUs (AMD EPYC, Intel Xeon).", "r²SCAN response to a field in VASP, 4 runs (98 atoms): 670 to 1,563 s each on 16 vCPUs (AMD EPYC, Intel Xeon).", "r²SCAN+rVV10 force constants in VASP, 4 runs (98 atoms): 545 to 788 s each on 16 vCPUs (AMD EPYC, Intel Xeon).", "r²SCAN+rVV10 elastic constants in VASP, 6 runs (98 atoms): 684 to 1,573 s each on 16 vCPUs (AMD EPYC, Intel Xeon).", "HSE06 levels in VASP, 4 runs (98 atoms): 147 to 276 s each on 16 vCPUs (AMD EPYC).", "r²SCAN optical spectrum in VASP, 4 runs (98 atoms): 454 to 995 s each on 16 vCPUs (AMD EPYC).", "melt and quench on the learned potential PET-MAD-S 1.6 (98 atoms): 4,711 s on 4 vCPUs (AMD EPYC)."]}